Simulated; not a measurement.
{"formula": "RbAuBr2Cl", "space_group": "I4/mmm", "property": "Bader charges", "method": {"name": "r²SCAN+rVV10, with Bader's analysis of the density", "program": "our DFT code", "known_error": "In our tests on over 100 crystals, our DFT code's and VASP's mean charges of an element differed by 0.01 e in the median, and by about 0.3 e at most, in perchlorates, where our DFT code's match a calculation with all the electrons."}, "notes": ["A Bader charge is not an oxidation state: in a salt it's usually smaller, and in an alloy it also counts how the atoms share the space.", "Our own script averages the atoms' charges, and gives any maximum of the density on a bond between two like atoms of a non-metal or metalloid to those atoms.", "The values leave out spin–orbit coupling."], "caution": "The crystal's structure or ground state is in some doubt; see the notes after the results.", "structure": {"cell": {"a": 7.596, "c": 10.71}, "sites": [["Rb", "4d", 0, 0.5, 0.25], ["Au", "2a", 0, 0, 0], ["Au", "2b", 0, 0, 0.5], ["Br", "8h", 0.2318, 0.2318, 0], ["Cl", "4e", 0, 0, 0.2836]], "relaxed_in": "r²SCAN+rVV10", "starting_structure": "a calculated one from the Open Quantum Materials Database"}, "values": {"mean_charges_e": {"Rb": 0.89, "Au": 0.46, "Br": -0.4, "Cl": -0.55}, "mean_basin_volumes_Å3": {"Rb": 31.1, "Au": 20.4, "Br": 35.5, "Cl": 32.0}}, "ground_state": {"method": "r²SCAN+rVV10", "program": "our DFT code", "energy_above_hull_meV_per_atom": 0, "magnetic_order": "none"}, "notes_on_the_results": {"notes": ["The remaining notes are on the crystal's structure and ground state.", "In r²SCAN+rVV10, a gap as narrow as this crystal's is often half the real one, or less."]}, "run_times": {"this_property": ["Our DFT code, r²SCAN+rVV10 single point with Bader charges (10 atoms, 5×5×5 k-mesh): 28 s on 4 vCPUs (Intel Xeon)."]}}